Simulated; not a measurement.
{"step": "cyclo[CH(SiH3)CHCHCHCH]* → cyclo[CH(SiH2)CHCHCHCH]* + H*", "face": "Mo₅Si₃(110)", "about": "Part of a network of reactions for the thermal atomic layer deposition of Mo5Si3 on itself. The slab was cut from the crystal at rev-vdW-DF2's lattice (a = 9.661, c = 4.905 Å), and is 6.8 Å thick, with its lowest 39% of atoms held and Si outermost. In rev-vdW-DF2 it had the lowest surface energy of 18 endings of 3 low-index faces that aren't polar, each in its smallest cell, at chemical potentials midway between those of the film's equilibria with its two neighbouring solids. In rev-vdW-DF2's tests of this slab with Cl, CO and an adatom, a finer k-mesh than the energies' moved an energy of adsorption by up to 0.01 eV (0.7%), a wider cell (where the site was the same) by 0.010 eV (0.5%), and more held layers by 0.11 eV (5.8%), where the percentages are of those energies' mean size.", "method": "Plane-wave PAW DFT in our DFT code. rev-vdW-DF2 made the structures and vibrations, from starts that learned potentials proposed, and r²SCAN+rVV10, optB88-vdW and RPBE are single points on those structures. optB88-vdW is close kin to rev-vdW-DF2, so their agreement shows little, and RPBE has no dispersion, so it binds large fragments too weakly. A star marks what is adsorbed. Each fragment is alone in its cell on a clean face, where a film that grows is crowded and rough. Energies are electronic, with no zero-point energy unless they say so. The slab is Mo30Si24, with its lowest 21 atoms held, in a cell of 1.01 nm² by 25 Å, with a dipole correction. Its k-mesh is 2×2 shifted for structures and 3×3 for energies, which are extrapolated from a Gaussian smearing of 0.2 eV. Each energy had a search for lower electronic states. rev-vdW-DF2's also tested for a magnet, and the other methods have spin only where it found one. Wavenumbers are with the slab held still, so by the reduced mass the stretch of a bond to one of its atoms is too low, by up to about half where that atom is much the lighter. Reactants and products are each at their lowest found, and apart, from runs that aren't among those timed here. For a metal complex that any cycle doses, a whole silane, H2, O2, O3 and N2O, that is only among the forms in which it lands from the gas. Free molecules and solids were relaxed in rev-vdW-DF2 too, in cells and meshes of their own, and each method has one cutoff for them and the slab. Atoms count as bonded within 1.22 times the sum of their covalent radii plus 0.1 Å, and hollows of different stacking aren't told apart.", "search": "The learned potential PET-MAD began 18 scans and 40 guesses with the bonds half made, and refined the lowest, which it also tried at 24 other places. Another learned potential climbed from 32 copies of the lowest tops. DFT tried 2 of the lowest paths, and a lower one may exist. Moves between sites and conformers are taken to be faster than the step. One calculator jumped between all these structures, which is the likely cause of any warning on its trajectory's energy.", "known_errors": ["Against 15 barriers of small molecules on Ru, Rh, Ir and NiAl, derived from measurements (three are those of functionals that match molecular beams, one of them RPBE), the mean absolute error was 0.41 eV (46% of the mean size) in rev-vdW-DF2, 0.50 (55%) in r²SCAN+rVV10, 0.35 (39%) in optB88-vdW and 0.16 (18%) in RPBE. On average rev-vdW-DF2 put the 7 from the gas 0.56 eV (77%) too low, the 5 splittings on the surface 0.29 eV (31%) too low and the 3 recombinations 0.28 eV (22%) too high. In rev-vdW-DF2, 29 differences between them of over 0.2 eV (0.87 on average) were 58% off, and 86% had the right sign. So rev-vdW-DF2 missed our pass mark (0.2 eV and 25%, with differences under 50% off and 85% right in sign). RPBE met it. Trends between faces are barely tested. No measured case had a halogen, a precursor or a large ligand, or was on Mo or a silicide.", "A random 162 steps were searched again on PET-MAD alone, about three times as hard and from another seed. In rev-vdW-DF2 its top was over 0.1 eV lower (about 14% of a typical barrier) in 24, and that much higher in 11. Only 10 of the lower ones were converged saddles that lead to the products, and those were at most 0.5 eV lower.", "As a test of the program alone, VASP made r²SCAN+rVV10 single points on the same structures for 1099 steps of smaller fragments without spin. Its barriers differed from our DFT code's by a mean 0.004 eV (0.6% of their mean size), and by at most 0.03."], "outcome": "In DFT a rough band between a minimum of the reactants and one of the products showed no saddle above both, so the top is the highest minimum on it.", "top_above_the_reactants_eV": {"rev-vdW-DF2": 0.15, "r²SCAN+rVV10": 0.2, "optB88-vdW": 0.14, "RPBE": 0.18, "range": "0.06 eV, 36% of their mean size (0.06 eV without RPBE)"}, "top_above_the_free_molecule_eV": {"rev-vdW-DF2": -1.62, "r²SCAN+rVV10": -1.75, "optB88-vdW": -1.49, "RPBE": -0.21, "range": "1.54 eV, 121% of their mean size (0.26 eV without RPBE)", "signs": "agree"}, "reaction_energy_eV": {"rev-vdW-DF2": -0.86, "r²SCAN+rVV10": -0.87, "optB88-vdW": -0.9, "RPBE": -0.87, "range": "0.04 eV, 5% of their mean size (0.04 eV without RPBE)", "signs": "agree"}, "rates": {"about": "By transition-state theory, at kT/h over the highest in free energy of the top and the two sides, with no tunnelling, diffusion or count of equivalent paths. Where two fragments meet, a constant is per site, and is to be multiplied by both coverages. The adsorbate's atoms vibrate harmonically on a rigid slab, with imaginary modes and those under 50 cm⁻¹ raised to that, which understates the entropy of what is loosely bound.", "°C": [200, 300, 400], "forward": {"rev-vdW-DF2_zero_point_change_to_the_top_eV": -0.01, "rev-vdW-DF2_prefactor_over_the_top_at_300_°C_per_s": "1.6e+13", "log10_rate_constant_per_s": {"rev-vdW-DF2": [11.6, 11.9, 12.2], "r²SCAN+rVV10": [11.0, 11.5, 11.8], "optB88-vdW": [11.6, 12.0, 12.2], "RPBE": [11.3, 11.7, 12.0], "range": [0.6, 0.5, 0.4], "range_without_RPBE": [0.6, 0.5, 0.4]}}, "backward": {"rev-vdW-DF2_zero_point_change_to_the_top_eV": -0.02, "rev-vdW-DF2_prefactor_over_the_top_at_300_°C_per_s": "1.6e+13", "log10_rate_constant_per_s": {"rev-vdW-DF2": [2.5, 4.4, 5.8], "r²SCAN+rVV10": [1.8, 3.9, 5.3], "optB88-vdW": [2.2, 4.2, 5.6], "RPBE": [2.1, 4.1, 5.5], "range": [0.7, 0.5, 0.5], "range_without_RPBE": [0.7, 0.5, 0.5]}}, "from_the_gas": {"about": "Of an ideal gas that is trapped at every collision, and then either leaves or takes this step, on 15 sites a nm².", "collisions_per_site_and_s_at_10_Pa": [8200.0, 7500.0, 6900.0], "log10_chance_per_collision": {"rev-vdW-DF2": [0.0, 0.0, 0.0], "r²SCAN+rVV10": [0.0, 0.0, 0.0], "optB88-vdW": [0.0, 0.0, 0.0], "RPBE": [-4.1, -4.5, -4.6], "range": [4.1, 4.5, 4.6], "range_without_RPBE": [0.0, 0.0, 0.0]}}}, "in_rev-vdW-DF2": {"apart": {"cyclo[CH(SiH3)CHCHCHCH]*": "Si to 2 Mo; H to 1 Mo and 1 Si; H to 1 Mo; C to 1 Si (×2)", "H*": "H to 2 Mo", "cyclo[CH(SiH2)CHCHCHCH]*": "Si to 2 Mo; H to 1 Mo; C to 1 Si (×2)"}, "along_the_path": {"before": {"eV_against_the_top_on_the_structures_mesh": -0.15, "parting_Si1–H2_Å": 1.89, "bonded": "Si to 2 Mo; H to 1 Mo and 1 Si; H to 1 Mo; C to 1 Si (×2)"}, "top": {"eV_against_the_top_on_the_structures_mesh": 0.0, "parting_Si1–H2_Å": 2.53, "bonded": "Si to 2 Mo; H to 2 Mo and 1 Si; H to 1 Mo; C to 1 Si (×2)"}, "after": {"eV_against_the_top_on_the_structures_mesh": 0.0, "parting_Si1–H2_Å": 2.53, "bonded": "Si to 2 Mo; H to 2 Mo and 1 Si; H to 1 Mo; C to 1 Si (×2)"}}, "at_the_top": {"bonds_to_the_slab_Å": {"Si1–Mo(s)": [2.45, 2.77], "H2–Si(s)": [1.75], "H2–Mo(s)": [1.83, 2.15], "H3–Mo(s)": [1.94], "C11–Si(s)": [1.97], "C13–Si(s)": [1.96]}, "own_bonds_Å": {"Si1–H3": 1.62, "Si1–H4": 1.51, "Si1–C5": 1.94, "C5–C7": 1.5, "C7–C9": 1.34, "C9–C11": 1.49, "C5–C13": 1.57, "C11–C13": 1.56}, "bader_charge_e": -1.67, "bader_charges_e": {"Si1": 1.72, "C5": -0.59, "C7": -0.05, "C9": -0.05, "C11": -0.55, "C13": -0.57}, "work_function_eV": {"clean": 4.92, "with_it": 4.32}, "d_band_centre_of_the_bonded_atoms_when_clean_eV": -0.35, "largest_move_of_a_slab_atom_Å": 0.26, "wavenumbers_cm-1": "87 103 174 192 254 303 329 337 377 457 492 608 623 663 720 734 769 802 852 902 920 932 979 1001 1010 1044 1090 1099 1140 1171 1209 1217 1318 1359 1511 1568 2068 2873 2935 2978 3068 3092", "structure_Å": "Si1 0.00 0.00 1.26; H2 -2.11 -0.01 -0.14; H3 1.29 0.98 1.10; H4 -0.87 0.89 2.11; C5 0.41 -1.55 2.36; H6 0.08 -1.23 3.37; C7 1.85 -1.97 2.42; H8 2.66 -1.27 2.62; C9 2.01 -3.30 2.24; H10 2.98 -3.81 2.27; C11 0.74 -4.00 1.94; H12 0.52 -4.84 2.61; C13 -0.34 -2.87 1.96; H14 -1.15 -3.10 2.67; Mo(s) 1.29 1.30 -0.81; Mo(s) -0.62 -0.62 -1.03; Mo(s) -3.09 0.26 -2.03; Si(s) -3.03 -1.48 0.12; Si(s) 0.75 -4.68 0.09; Si(s) -1.08 -2.94 0.15"}}, "notes": ["Another path has a saddle in rev-vdW-DF2, at +0.46 eV from this top."], "doubts": ["Some of these results are doubtful; see the notes after them."], "notes_on_the_results": {"doubts": ["On PET-MAD the molecule broke as it landed in 26 of 112 tries, so it probably also has a faster way to split than this one."]}, "run_times": ["a search for a fragment's poses with the learned potential PET-MAD (68 atoms): 854 s on 16 vCPUs (AMD EPYC).", "a search for a step's saddles with the learned potential PET-MAD (68 atoms): 790 s on 16 vCPUs (Intel Xeon).", "rev-vdW-DF2 search for a saddle and its ends in our DFT code, with the learned potential PET-MAD choosing the steps (68 atoms): 443 s on 16 vCPUs (AMD EPYC).", "rev-vdW-DF2 relaxation of a slab in our DFT code (54 atoms): 20 s on 16 vCPUs (AMD EPYC).", "rev-vdW-DF2 single point on a slab in our DFT code, with a search for lower electronic states, 3 runs (54 to 68 atoms): 17 to 169 s each on 16 vCPUs (AMD EPYC, Intel Xeon).", "r²SCAN+rVV10 single point on a slab in our DFT code, with a search for lower electronic states, 2 runs (54 to 68 atoms): 51 to 317 s each on 16 vCPUs (AMD EPYC, Intel Xeon).", "optB88-vdW single point on a slab in our DFT code, with a search for lower electronic states, 2 runs (54 to 68 atoms): 41 to 65 s each on 16 vCPUs (Intel Xeon).", "RPBE single point on a slab in our DFT code, with a search for lower electronic states, 2 runs (54 to 68 atoms): 41 to 121 s each on 16 vCPUs (Intel Xeon).", "searches for saddles and their ends with a learned potential, and not DFT (68 atoms): 14 s on one shared H100.", "rev-vdW-DF2 force constants of an adsorbate by finite differences in our DFT code, 3 runs (68 atoms): 213 to 442 s each on 16 vCPUs (AMD EPYC, Intel Xeon)."]}